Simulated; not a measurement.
{"formula": "LaCoSn3", "space_group": "I4mm", "property": "orbital make-up of the electronic states", "method": {"name": "r²SCAN, with Löwdin's projections of the states", "program": "our DFT code", "known_error": "In our tests on 61 crystals, our DFT code and VASP agreed within 0.05 eV on a centre and 1 point on a share nine times in ten, but another choice of orbitals often changes a share by 10 to 60% of itself, and typically moves a centre by 0.1 eV, or by 0.3 for an early metal's d and 0.7 for a metal's p."}, "notes": ["Our DFT code projects the states on free atoms' orbitals, made orthogonal by Löwdin's method, and our own script averages over energy, so counts and shares are approximate.", "A shell's centre is the mean energy of the middle 80% of its filled states, over all its element's atoms, and its marks are the means around their 10% and 90% points. Its count includes its share of the bonds, so a formally empty shell has one too.", "Energies are from the Fermi level, and states are counted down to −12 eV, or −17 for La 5d, Sn 5s and Sn 5p. A shell may have gaps between its marks, so its centre is a mean and needn't be a level. Weight in a distant band can pull a mark far out, and the centre too.", "Densities of states are of both spins, and are converged to about 5%, except beside narrow peaks and in dips. Those at the Fermi level are averaged over about 0.1 eV, so beside a steep edge they take in its tail.", "The rest of the states lies in shells that aren't named, such as most elements' outer s, or in no orbital, as between the atoms. Most metals' empty p shells aren't projected on, so their neighbours' counts and shares take in part of that weight.", "The d shell of La is wide enough to take in part of the neighbours' states, so its weight in the filled states and at the Fermi level can be too high.", "The f shell of La is empty in the free atom, so its count is mixed in from other states, and its weight in the filled states and at the Fermi level depends much on the projection.", "These states are calculated without spin–orbit coupling, which would split Sn 5p.", "The remaining notes are on the crystal's structure and ground state.", "r²SCAN puts the magnetic metals Cr, Fe and Co too low in energy beside many of their compounds, so one that has been made can seem unstable, most of all where that element is among its competing phases. r²SCAN puts grey tin, the reference for Sn, about 0.1 eV per atom too far below white tin, the metal (against the real difference in Mehl et al., arXiv:2010.07168). So a metal's formation energy can be about 0.1 eV too high for each Sn atom, as our fit to measured intermetallics also finds, with a wide scatter. That changes its energy above the hull only where elemental Sn is a competing phase."], "structure": {"cell": {"a": 4.705, "c": 10.726}, "sites": [["La", "2a", 0, 0, 0], ["Co", "2a", 0, 0, 0.3207], ["Sn", "2a", 0, 0, 0.5476], ["Sn", "4b", 0, 0.5, 0.2394]], "relaxed_in": "r²SCAN", "starting_structure": "a calculated one from the Alexandria database"}, "values": {"filled_shells": {"La 5d": {"electrons_per_atom": 2.2, "centre_eV": -2.68, "lower_mark_eV": -7.6, "upper_mark_eV": -0.7}, "La 4f": {"electrons_per_atom": 0.2, "centre_eV": -1.4, "lower_mark_eV": -4.6, "upper_mark_eV": -0.2}, "Co 3d": {"electrons_per_atom": 8.1, "centre_eV": -1.61, "lower_mark_eV": -3.0, "upper_mark_eV": -0.7}, "Sn 5s": {"electrons_per_atom": 1.4, "centre_eV": -7.49, "lower_mark_eV": -10.0, "upper_mark_eV": -3.4}, "Sn 5p": {"electrons_per_atom": 2.6, "centre_eV": -3.09, "lower_mark_eV": -7.2, "upper_mark_eV": -1.0}}, "states_at_the_fermi_level_per_eV_per_atom": 0.4, "mean_states_per_eV_per_atom_in_ranges_from_the_fermi_level": {"−1.5 to 0 eV": 0.79, "−0.3 to 0 eV": 0.43, "0 to 0.3 eV": 0.39, "0 to 1.5 eV": 0.66}, "shares_at_the_fermi_level_percent": {"Sn 5p": 34, "Co 3d": 32, "La 5d": 15, "Sn 5s": 8, "La 4f": 6, "the rest": 5}, "states_at_the_fermi_level_per_eV_per_atom_of_its_element": {"La 5d": 0.3, "La 4f": 0.13, "Co 3d": 0.65, "Sn 5s": 0.052, "Sn 5p": 0.23}}, "ground_state": {"method": "r²SCAN", "program": "our DFT code", "energy_above_hull_meV_per_atom": 16, "magnetic_order": "none"}, "notes_on_the_results": {"notes": ["Within 1.5 eV of the Fermi level the density of states, per eV and atom and averaged over about 0.1 eV, is highest (2.23) at the lower end of that range. Within 1.5 eV of the Fermi level it is lowest (0.39) at +0.10 eV."]}, "run_times": {"this_property": ["Our DFT code, r²SCAN single point with density of states (5 atoms, 8×8×8 k-mesh, 15×15×15 k-mesh for the density of states): 57 s on 4 vCPUs (AMD EPYC)."]}}